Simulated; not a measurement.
{"material": "amorphous SiO₂/largely crystalline HfO₂ with an oxide layer of 50% Ga and 50% Sc, at 3.6×10¹⁴ cations/cm²", "family": "thinner and thicker dipole layers between amorphous silica and largely crystalline hafnia", "design": {"dopant": "Sc", "codopant": "Ga", "share": 50, "cations": 4}, "added_cations_1e14_per_cm2": {"Ga": 1.81, "Sc": 1.81}, "method": "Learned potentials made this structure. NEP89 quenched the two films, and PET-MAD relaxed them, and then, with every mass set to 25 u, melted the middle of the stack at 5000 K, held it at 3200 K for 4.5 ps, cooled it to 1400 K in 9 ps and then to 100 K, and relaxed it. r²SCAN at 500 eV (PAW, Γ point, dipole correction) then relaxed it for up to 12 steps, towards 0.12 eV/Å. Atoms tagged 0 stayed where the potentials put them, and those tagged 2 moved as one body. The undoped stacks' and crystalline oxides' values were calculated beforehand in the DFT code, with the same PAW files. A threshold shift is the vacuum step of a blank, which is the same stack with a layer of HfO₂, less this stack's. The blank's layer has as many cations as this one. What HSE06 adds to the blank is taken from a blank with eight. No cell was tested for whether bonds still join the silica to the hafnia.", "check_against_measurements": "At this dose the method failed its check. With La, Al and Y, mean shifts from the blank were 0.165 V off, where predicting no shift gives 0.166, though the three came out in the measured order. From the stack with no layer, which wasn't the check's zero, they were 0.05 V off. The measured values were interpolated or scaled from other doses, and the other elements and quantities are unchecked at this one. No measured shift was compared for Ga. Measured with Sc alone, in other stacks: −0.05 V for a whole film of its oxide, with fixed charge taken out (Adachi et al., ECS Transactions 11(4), 157, 2007).", "limits": "There is no silicon channel, gate metal or fixed charge, and the layer was put at the interface by hand. The potentials have no explicit long-range electrostatics. PET-MAD's energies favour large dipoles more than r²SCAN's do, so it probably exaggerates differences between layers. The slab's free faces can set its gap. The melt's height is fixed by an assumed volume for each oxide, which the added thickness mostly repeats.", "note": "This is one small glass. Its step scatters from glass to glass by 0.6 to 1.2 V, depending on the layer, so only the mean of many is a prediction. A state's shares are as the DFT code divides it among the atoms, and another division would give other shares.", "zero_of_the_shifts": "The blank only adds HfO₂ to HfO₂, which should shift nothing, yet its vacuum step lies 0.21 ± 0.05 V from that of the stack with no layer, for an unknown cause. So the zero of these shifts is unsure by about that much, and those from the blank were mostly more negative than the measured ones. This layer's mean shift is negative from the blank and positive from the stack with no layer, so the calculation doesn't show which way it moves a threshold.", "threshold_shift_of_all_cells_V": {"mean": -0.055, "standard_error": 0.077, "cells": 127, "mean_from_the_stack_with_no_layer": 0.153}, "r2SCAN": {"vacuum_step_hafnia_less_silica_eV": -0.893, "slab_gap_eV": 3.888, "highest_filled_state_shares": {"O": 0.93, "Si": 0.0, "Hf": 0.06, "Ga": 0.0, "Sc": 0.01}, "lowest_empty_state_shares": {"O": 0.54, "Si": 0.33, "Hf": 0.07, "Ga": 0.05, "Sc": 0.0}, "threshold_shift_V": 0.132, "largest_force_left_eV_per_angstrom": 0.083, "dopants": {"Ga": {"effective_coordination_number": 3.61, "oxygen_bond_angstrom": 1.843, "share_of_its_oxygens_on_Si": 0.12, "share_of_its_oxygens_on_Hf": 0.88}, "Sc": {"effective_coordination_number": 5.62, "oxygen_bond_angstrom": 2.119, "share_of_its_oxygens_on_Si": 0.1, "share_of_its_oxygens_on_Hf": 0.9}}, "Si_O_Si_bridges": 44, "oxygens_on_one_Si": 7, "O_O_bonds": 0}, "structure_from_the_learned_potentials": {"cell_angstrom": [10.5, 10.5, 28.0], "elements": "O Si O O O Si Si Si Si O O Si O O Si O O Si O O O Si O O O O O Si Si Si O O O O O Si O Si O Si O O O Si Si O O O Si Si O O Si O Si O O O O O O Si O O Si O O O O O O Si Hf O O Hf O Hf O Hf O O Hf O Hf O O O O O Hf Hf Hf O O Hf O O O Hf O Hf O Hf O O O O Hf Hf Hf Hf O Hf O O O Hf O O O O O Hf O Hf O O O O Hf O O O O Hf O O O O O Hf O O O O Ga Sc O O O Ga O Sc", "tags": "0001011010000111101011011110001101000101110000011001111010000110010101112222112111222211111122212211222211112211122221122121221111122111212222111111111111", "positions_angstrom": [[9.705, 2.914, 5.446], [5.353, 4.503, 6.856], [2.316, 9.972, 5.97], [6.213, 3.777, 10.72], [0.91, 6.389, 7.786], [9.473, 7.57, 13.891], [9.052, 4.584, 13.882], [0.956, 6.766, 6.187], [1.384, 7.127, 11.833], [6.154, 0.969, 8.052], [7.594, 1.298, 5.884], [10.492, 2.656, 8.596], [0.578, 3.699, 7.5], [5.951, 9.13, 9.185], [5.076, 2.744, 11.228], [1.368, 7.192, 10.201], [2.197, 10.163, 10.429], [9.18, 1.547, 6.222], [5.703, 1.833, 12.346], [6.654, 5.392, 6.477], [1.275, 3.296, 11.704], [2.218, 9.929, 12.057], [1.204, 1.643, 8.974], [3.444, 0.078, 12.836], [9.701, 1.17, 14.951], [4.316, 0.932, 16.799], [9.547, 4.542, 12.331], [7.882, 5.614, 7.482], [3.874, 9.891, 6.507], [2.011, 6.292, 8.972], [9.809, 8.695, 14.936], [6.168, 6.429, 9.915], [5.508, 2.968, 6.339], [10.44, 7.354, 12.579], [10.183, 0.298, 5.873], [0.75, 9.684, 6.436], [4.953, 0.424, 5.804], [6.911, 7.83, 9.366], [9.308, 1.839, 7.821], [2.4, 4.394, 11.29], [10.137, 0.043, 10.304], [3.803, 3.676, 11.592], [0.666, 5.363, 5.364], [6.073, 1.426, 6.486], [3.725, 6.947, 6.669], [9.153, 5.271, 6.638], [5.13, 4.514, 8.477], [2.277, 4.853, 9.721], [10.169, 3.314, 11.485], [10.303, 4.247, 6.179], [4.221, 5.457, 6.212], [9.901, 3.393, 9.905], [0.998, 0.083, 9.4], [8.666, 10.049, 12.397], [6.311, 4.857, 9.534], [3.804, 10.355, 8.071], [9.574, 1.946, 12.11], [2.442, 7.147, 5.733], [4.506, 8.368, 6.432], [0.769, 9.697, 8.069], [0.193, 8.203, 5.97], [7.624, 8.854, 12.027], [7.954, 8.162, 10.621], [7.91, 7.113, 8.133], [4.909, 0.551, 9.021], [0.824, 0.063, 12.646], [7.689, 4.542, 8.704], [4.532, 1.614, 10.106], [3.37, 6.848, 8.266], [2.306, 8.343, 12.351], [7.864, 7.845, 13.356], [9.926, 0.38, 11.873], [0.922, 6.476, 22.198], [0.914, 2.474, 20.63], [0.922, 4.999, 20.814], [4.42, 1.222, 22.21], [9.756, 1.071, 18.437], [6.036, 10.082, 17.153], [2.672, 5.326, 22.63], [1.048, 2.153, 18.564], [2.723, 6.438, 18.3], [1.217, 0.868, 16.587], [6.17, 3.885, 21.104], [6.172, 0.074, 22.636], [0.919, 1.219, 22.21], [7.918, 10.253, 20.816], [5.903, 6.371, 18.449], [2.713, 3.518, 19.03], [2.681, 8.906, 19.054], [4.776, 3.575, 16.785], [0.978, 2.276, 15.23], [4.372, 2.383, 18.535], [7.921, 6.475, 22.2], [4.417, 7.723, 20.622], [0.92, 10.254, 20.808], [9.805, 4.619, 17.097], [2.669, 2.516, 22.584], [7.916, 2.476, 20.624], [2.712, 1.046, 18.771], [7.917, 2.082, 15.181], [6.173, 7.765, 22.578], [7.92, 1.224, 22.208], [4.421, 10.25, 20.821], [2.67, 3.884, 21.108], [9.68, 3.654, 18.897], [4.366, 8.833, 17.058], [6.141, 1.086, 18.602], [9.156, 6.084, 14.5], [6.17, 9.137, 21.106], [9.669, 9.14, 21.094], [6.325, 4.922, 17.168], [4.256, 7.526, 18.566], [10.063, 3.837, 14.953], [4.421, 6.47, 22.205], [2.664, 7.768, 22.575], [9.663, 2.52, 22.586], [7.916, 7.725, 20.615], [1.044, 7.588, 18.442], [6.25, 8.94, 18.938], [9.671, 5.33, 22.628], [4.42, 4.999, 20.815], [7.694, 3.761, 14.051], [9.671, 7.771, 22.565], [5.312, 0.162, 13.37], [4.417, 2.472, 20.625], [2.669, 9.136, 21.1], [1.059, 8.952, 17.022], [2.836, 2.428, 14.609], [5.893, 9.44, 14.923], [8.175, 5.764, 17.614], [7.806, 7.564, 18.487], [9.672, 0.076, 22.626], [6.171, 5.324, 22.628], [9.579, 8.477, 18.866], [6.145, 6.143, 15.579], [7.965, 2.027, 18.521], [2.666, 0.074, 22.629], [0.967, 3.353, 16.918], [7.92, 5.003, 20.813], [0.923, 7.725, 20.611], [6.167, 2.516, 22.579], [9.668, 3.887, 21.109], [7.903, 3.298, 16.809], [0.248, 6.22, 17.286], [6.202, 3.637, 18.952], [7.822, 0.663, 16.735], [4.373, 2.321, 15.518], [9.943, 10.082, 16.465], [2.094, 5.709, 12.211], [5.967, 1.588, 14.83], [7.493, 8.488, 16.717], [6.683, 7.792, 15.145], [6.138, 9.414, 12.121], [2.722, 10.101, 17.374]]}, "structure_after_r2SCAN": {"cell_angstrom": [10.5, 10.5, 28.0], "elements": "O Si O O O Si Si Si Si O O Si O O Si O O Si O O O Si O O O O O Si Si Si O O O O O Si O Si O Si O O O Si Si O O O Si Si O O Si O Si O O O O O O Si O O Si O O O O O O Si Hf O O Hf O Hf O Hf O O Hf O Hf O O O O O Hf Hf Hf O O Hf O O O Hf O Hf O Hf O O O O Hf Hf Hf Hf O Hf O O O Hf O O O O O Hf O Hf O O O O Hf O O O O Hf O O O O O Hf O O O O Ga Sc O O O Ga O Sc", "tags": "0001011010000111101011011110001101000101110000011001111010000110010101112222112111222211111122212211222211112211122221122121221111122111212222111111111111", "positions_angstrom": [[9.705, 2.914, 5.446], [5.353, 4.503, 6.856], [2.316, 9.972, 5.97], [6.229, 3.754, 10.712], [0.91, 6.389, 7.786], [9.535, 7.513, 13.875], [9.218, 4.522, 13.911], [0.956, 6.766, 6.187], [1.423, 7.088, 11.823], [6.154, 0.969, 8.052], [7.594, 1.298, 5.884], [10.492, 2.656, 8.596], [0.578, 3.699, 7.5], [5.963, 9.127, 9.195], [5.095, 2.718, 11.223], [1.375, 7.18, 10.196], [2.228, 10.148, 10.41], [9.18, 1.547, 6.222], [5.718, 1.748, 12.294], [6.654, 5.392, 6.477], [1.324, 3.236, 11.643], [2.262, 9.878, 12.034], [1.204, 1.643, 8.974], [3.49, 0.012, 12.824], [9.864, 1.123, 14.93], [4.49, 0.759, 16.73], [9.633, 4.504, 12.336], [7.882, 5.614, 7.482], [3.874, 9.891, 6.507], [2.011, 6.292, 8.972], [9.889, 8.644, 14.903], [6.182, 6.422, 9.923], [5.508, 2.968, 6.339], [10.485, 7.32, 12.553], [10.183, 0.298, 5.873], [0.75, 9.684, 6.436], [4.953, 0.424, 5.804], [6.927, 7.824, 9.367], [9.308, 1.839, 7.821], [2.432, 4.362, 11.258], [10.16, 0.008, 10.301], [3.838, 3.67, 11.586], [0.666, 5.363, 5.364], [6.073, 1.426, 6.486], [3.725, 6.947, 6.669], [9.153, 5.271, 6.638], [5.13, 4.514, 8.477], [2.29, 4.843, 9.696], [10.213, 3.272, 11.475], [10.303, 4.247, 6.179], [4.221, 5.457, 6.212], [9.899, 3.385, 9.904], [1.016, 0.078, 9.399], [8.692, 10.022, 12.402], [6.314, 4.849, 9.539], [3.804, 10.355, 8.071], [9.624, 1.904, 12.104], [2.442, 7.147, 5.733], [4.506, 8.368, 6.432], [0.769, 9.697, 8.069], [0.193, 8.203, 5.97], [7.687, 8.796, 12.016], [8.008, 8.138, 10.593], [7.91, 7.113, 8.133], [4.909, 0.551, 9.021], [0.866, 0.002, 12.63], [7.689, 4.542, 8.704], [4.516, 1.635, 10.075], [3.37, 6.848, 8.266], [2.362, 8.294, 12.325], [7.941, 7.767, 13.313], [9.966, 0.336, 11.873], [1.092, 6.211, 22.153], [1.084, 2.209, 20.585], [1.092, 4.734, 20.77], [4.59, 0.957, 22.166], [9.931, 0.858, 18.31], [6.187, 9.886, 17.124], [2.842, 5.061, 22.586], [1.231, 1.941, 18.513], [2.876, 6.258, 18.21], [1.426, 0.72, 16.485], [6.34, 3.62, 21.059], [6.342, -0.191, 22.592], [1.088, 0.954, 22.165], [8.088, 9.988, 20.771], [6.056, 6.16, 18.406], [2.889, 3.293, 18.976], [2.854, 8.704, 18.999], [4.956, 3.389, 16.756], [1.153, 2.187, 15.185], [4.547, 2.17, 18.49], [8.091, 6.21, 22.156], [4.587, 7.458, 20.578], [1.09, 9.989, 20.764], [9.969, 4.425, 17.083], [2.839, 2.251, 22.54], [8.085, 2.211, 20.58], [2.885, 0.826, 18.708], [8.036, 1.905, 15.142], [6.343, 7.5, 22.533], [8.089, 0.959, 22.164], [4.591, 9.985, 20.777], [2.84, 3.619, 21.064], [9.837, 3.418, 18.867], [4.529, 8.635, 16.996], [6.304, 0.869, 18.571], [9.249, 6.032, 14.5], [6.34, 8.872, 21.061], [9.839, 8.875, 21.05], [6.495, 4.736, 17.123], [4.41, 7.322, 18.512], [10.328, 3.835, 14.912], [4.591, 6.205, 22.161], [2.834, 7.503, 22.531], [9.832, 2.255, 22.542], [8.086, 7.46, 20.571], [1.202, 7.415, 18.398], [6.405, 8.724, 18.903], [9.841, 5.066, 22.584], [4.589, 4.734, 20.77], [7.896, 3.654, 14.126], [9.84, 7.506, 22.521], [5.366, 0.063, 13.336], [4.587, 2.207, 20.58], [2.839, 8.871, 21.056], [1.199, 8.8, 16.991], [3.004, 2.345, 14.57], [5.982, 9.309, 14.867], [8.332, 5.567, 17.573], [7.96, 7.365, 18.436], [9.841, -0.189, 22.581], [6.34, 5.059, 22.584], [9.732, 8.276, 18.841], [6.252, 5.963, 15.545], [8.124, 1.822, 18.476], [2.836, -0.191, 22.584], [1.13, 3.182, 16.905], [8.09, 4.738, 20.768], [1.092, 7.46, 20.567], [6.337, 2.252, 22.535], [9.838, 3.622, 21.065], [8.08, 3.101, 16.778], [0.382, 6.033, 17.294], [6.39, 3.409, 18.904], [7.959, 0.476, 16.668], [4.53, 2.175, 15.474], [10.137, 10.006, 16.436], [2.118, 5.664, 12.19], [6.104, 1.457, 14.746], [7.576, 8.282, 16.67], [6.707, 7.635, 15.123], [6.188, 9.328, 12.092], [2.887, 9.904, 17.289]]}, "run_times": ["melt and quench of 2 cells with the learned potential PET-MAD, 64 runs (154 atoms): 1,962 to 5,348 s each on 4 vCPUs (AMD EPYC, Intel Xeon).", "r²SCAN relaxation, 128 runs (154 atoms): 89 to 797 s each on 16 vCPUs (AMD EPYC, Intel Xeon).", "HSE06 single point, 4 runs (154 atoms): 390 to 873 s each on 16 vCPUs (AMD EPYC, Intel Xeon)."]}